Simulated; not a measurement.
{"formula": "GaNb3O9", "space_group": "Pmc2_1", "property": "surface energy and band edges", "of": {"face": "(1 1 0)", "termination": "2 O, with Ga at 0.24 Å and O at 0.97 Å beneath it as cut"}, "method": {"name": "r²SCAN on a slab, with HSE06 for the band edges that are marked so", "program": "dft", "known_error": "In our tests on ten faces, ionisation energies were on average 0.4 eV off in HSE06 and 0.8 in r²SCAN, and up to 1.1 and 1.7 too low (MgO), and seven faces' affinities 0.3 and 0.4 eV off on average, and up to 0.9 and 1.2; the surface energy is untested."}, "notes": ["The band edges are the crystal's own, and leave out the face's states in the gap.", "The cut isn't flat, but goes round some atoms.", "The cut breaks 5.4 Ga–O (1.91 Å) and 5.4 Nb–O (1.96 to 2.02 Å) bonds per nm², besides 2.7 Ga–O (2.55 Å) contacts, for the two new faces together.", "The slab is bare and stoichiometric. A learned potential (PET-OMat) chose its cut and starting positions, from which r²SCAN relaxed it, with its middle held. A reconstruction may have been missed.", "The remaining notes are on the crystal's structure and ground state.", "In a wide-gap oxide of Ti, V, Nb, Ta, Mo or W, the gap in r²SCAN is typically 0 to 15% below the measured edge of absorption, by our tests."], "caution": "Some of these results are doubtful; see the notes after them.", "values": {"surface_energy_J_per_m2": 0.8, "ionisation_energy_eV": 7.75, "electron_affinity_eV": 4.69, "ionisation_energy_hse06_eV": 8.49, "electron_affinity_hse06_eV": 4.43, "gap_at_face_eV": 2.76, "filled_surface_states_above_valence_top_eV": 0.31, "tensile_surface_stress_averaged_over_directions_N_per_m": -1.7, "outer_atoms_move_out_from_slab_middle_A": {"O": 0.08}}, "structure": {"cell": {"a": 8.649, "b": 4.851, "c": 7.482}, "sites": [["Ga", "2a", 0, 0.0274, 0], ["Nb", "2b", 0.5, 0.0114, 0.1856], ["Nb", "4c", 0.1914, 0.488, 0.7612], ["O", "2a", 0, 0.2435, 0.3108], ["O", "2a", 0, 0.2571, 0.6676], ["O", "2b", 0.5, 0.1556, 0.9682], ["O", "4c", 0.1582, 0.3023, 0.9905], ["O", "4c", 0.3234, 0.2374, 0.6535], ["O", "4c", 0.3394, 0.2557, 0.3012]], "relaxed_in": "r²SCAN", "starting_structure": "a calculated one from the Open Quantum Materials Database", "slab": {"atoms": 130, "thickness_A": 21.2, "surface_cell": {"a": 7.48, "b": 9.92, "gamma": 90.0}}}, "ground_state": {"method": "r²SCAN", "program": "dft", "energy_above_hull_meV_per_atom": 90, "magnetic_order": "none"}, "notes_on_the_results": {"notes": ["Relaxing forms new Ga–O bonds of 1.88 Å in place of severed ones.", "It moves Ga atoms by up to 1.3 Å, so the values are of a face that has rearranged, and may no longer end as it was cut.", "The surface energy isn't converged with thickness: a thinner slab gives 0.89 J/m².", "The surface stress isn't converged with thickness: a thinner slab gives -1.4 N/m.", "The remaining notes are on the crystal's structure and ground state.", "The crystal's relaxation began in space group P2_1 with 26 atoms in the primitive cell, and ended within 0.03 Å of the higher symmetry of space group Pmc2_1."]}, "run_times": {"this_property": ["The learned potential PET-OMat, first guess at the structure, which DFT may not use (26 atoms): 11 s on 4 vCPUs (Intel Xeon).", "The learned potential PET-OMat, screening and relaxations of candidate slabs, 6 runs: from 3.3 min (at most 128 atoms, 1 face) to 9.0 min (at most 128 atoms, 12 faces) on 16 vCPUs, summing to 34 min.", "r²SCAN single point, 13 runs: from 16 s (104 atoms, 2 k-points, cell with vacuum) to 4.1 min (26 atoms, 720 k-points) on 16 vCPUs, summing to 20 min.", "r²SCAN single point, 2 runs (26 atoms): 25 s (60 k-points) and 33 s (50 k-points) on 4 vCPUs (AMD EPYC).", "r²SCAN single point, 4 runs (26 atoms): from 27 s (54 k-points) to 3.7 min (756 k-points) on 4 vCPUs, summing to 5.6 min.", "r²SCAN relaxation in a fixed cell, 5 runs (6 k-points, cell with vacuum): from 46 s (78 atoms, 6 steps) to 2.3 min (156 atoms, 9 steps) on 16 vCPUs (AMD EPYC), summing to 8.6 min.", "r²SCAN single point with band energies, 2 runs (bands at 14 k-points, cell with vacuum): 2.2 min (130 atoms, 9 k-points) and 2.9 min (156 atoms, 6 k-points) on 16 vCPUs (AMD EPYC).", "r²SCAN single point with band energies, 2 runs (26 atoms, bands at 1 k-point): 13 s (24 k-points) and 18 s (36 k-points) on 4 vCPUs (AMD EPYC).", "HSE06 single point with band energies (26 atoms, 24 k-points, bands at 5 k-points): 36 s on 16 vCPUs (AMD EPYC).", "HSE06 single point, 2 runs (cell with vacuum): 1.9 min (104 atoms, 2 k-points) and 2.1 min (78 atoms, 4 k-points) on 16 vCPUs (AMD EPYC).", "Together these used 20 vCPU-hours.", "These runs were for 6 cuts of its faces together."]}}